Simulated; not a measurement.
{"formula": "Cs3LaY2S6", "space_group": "C2/m", "property": "electric field gradients and quadrupole couplings", "method": {"name": "r²SCAN+rVV10", "program": "dft", "known_error": "In our tests on 74 crystals, 83 quadrupole couplings of various elements lay typically 10% from the measured ones, and within 25% four times in five, though small ones can be far off."}, "notes": ["The gradients are for atoms at rest. Vzz is the tensor's principal value of largest size. A coupling is the size of eQVzz/h, for the isotope's tabulated quadrupole moment Q (Stone, IAEA, INDC(NDS)-0833, 2021). A site's number counts its element's sites in the structure's order.", "The remaining notes are on the crystal's structure and ground state.", "The gap in r²SCAN+rVV10 is typically 20 to 30% too narrow, by our tests."], "structure": {"cell": {"a": 7.179, "b": 12.434, "c": 8.376, "beta": 106.6}, "sites": [["Cs", "2a", 0, 0, 0], ["Cs", "4g", 0, 0.3354, 0], ["La", "2d", 0, 0.5, 0.5], ["Y", "4h", 0, 0.1668, 0.5], ["S", "4i", 0.2156, 0, 0.6843], ["S", "8j", 0.2348, 0.327, 0.6854]], "relaxed_in": "r²SCAN+rVV10", "starting_structure": "a calculated one from the Alexandria database"}, "values": {"sites": {"Cs1": {"Vzz_1e21_V_per_m2": -16.7, "asymmetry": 0.04, "isotope": "133Cs", "quadrupole_coupling_size_MHz": 1.39, "highest_NQR_line_MHz": 0.297}, "Cs2": {"Vzz_1e21_V_per_m2": -16.5, "asymmetry": 0.01, "isotope": "133Cs", "quadrupole_coupling_size_MHz": 1.37, "highest_NQR_line_MHz": 0.293}, "La": {"Vzz_1e21_V_per_m2": 7.61, "asymmetry": 0.05, "Vzz_axis": "at 59° to its shortest bond (to S)", "isotope": "139La", "quadrupole_coupling_size_MHz": 37.9, "highest_NQR_line_MHz": 8.12}, "Y": {"Vzz_1e21_V_per_m2": 2.24, "asymmetry": 0.04}, "S1": {"Vzz_1e21_V_per_m2": -1.01, "asymmetry": 0.51, "isotope": "33S", "quadrupole_coupling_size_MHz": 1.69, "highest_NQR_line_MHz": 0.88}, "S2": {"Vzz_1e21_V_per_m2": -1.0, "asymmetry": 0.43, "isotope": "33S", "quadrupole_coupling_size_MHz": 1.68, "highest_NQR_line_MHz": 0.865}}}, "ground_state": {"method": "r²SCAN+rVV10", "program": "dft", "energy_above_hull_meV_per_atom": 8, "magnetic_order": "none"}, "run_times": {"this_property": ["r²SCAN+rVV10 single point with electric field gradients (12 atoms, 108 k-points): 9 s on 16 vCPUs (Intel Xeon)."]}}